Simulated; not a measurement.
{"series": "CCHCHCHCCHCHC* → CHCHCHC* + CCHCHC* on Rh(111)", "what_changes": "the layer that covers the face", "about": "These values are gathered from the members' own records, and the series may have further members that aren't given here. A pair of members is compared in the methods that have both. The methods disagree on it if two put it in opposite orders, each by more than any stated margin, and it's otherwise too close to tell if one is within that margin. Signs are counted likewise. A percentage is null where the mean size is within the margin. Agreement between methods doesn't show that they're right.", "quantities": [{"quantity": "the top above the reactants, in eV", "methods_and_checks": ["Plane-wave PAW DFT. rev-vdW-DF2 made the structures and vibrations, from starts that learned potentials proposed, and r²SCAN+rVV10, optB88-vdW and RPBE are single points on those structures. optB88-vdW is close kin to rev-vdW-DF2, so their agreement shows little. RPBE has no dispersion, so it binds large fragments too weakly, to the slab and to each other. A star marks what is adsorbed. Energies are electronic, with no zero-point energy unless they say so. PET-MAD ran with D3 dispersion. A covered cell keeps its whole layer, and no barrier to getting through that is counted. Against 15 barriers of small molecules on Ru, Rh, Ir and NiAl, derived from measurements (three are those of functionals that match molecular beams, one of them RPBE), the mean absolute error was 0.41 eV (46% of the mean size) in rev-vdW-DF2, 0.50 (55%) in r²SCAN+rVV10, 0.35 (39%) in optB88-vdW and 0.16 (18%) in RPBE. On average rev-vdW-DF2 put the 7 from the gas 0.56 eV (77%) too low, the 5 splittings on the surface 0.29 eV (31%) too low and the 3 recombinations 0.28 eV (22%) too high. In rev-vdW-DF2, 29 differences between them of over 0.2 eV (0.87 on average) were 58% off, and 86% had the right sign. So rev-vdW-DF2 missed our pass mark (0.2 eV and 25%, with differences under 50% off and 85% right in sign). RPBE met it. Trends between faces are barely tested. No measured case had a halogen, a precursor or a large ligand, or was on Mo or a silicide. That check is of clean faces. Among spectators only two values were checked, water's binding among O on Ru and CO's barrier to burning among O on Rh (with 0.44 of a layer, against the measured 0.5), and the mean absolute error was 0.18 eV (20% of the mean size) in rev-vdW-DF2, 0.33 (37%) in r²SCAN+rVV10, 0.18 (21%) in optB88-vdW and 0.27 (30%) in RPBE. These are too few for a pass."], "members": [{"member": "none", "rev-vdW-DF2": 1.37, "r²SCAN+rVV10": 1.45, "optB88-vdW": 1.34, "RPBE": 1.23}, {"member": "I*, 3 in the cell, or 3.0 a nm²", "rev-vdW-DF2": 1.15, "r²SCAN+rVV10": 1.26, "optB88-vdW": 1.06, "RPBE": 0.92}, {"member": "N*, 4 in the cell, or 4.0 a nm²", "note": "Its own record lists doubts. ", "rev-vdW-DF2": 1.42, "r²SCAN+rVV10": 1.49, "optB88-vdW": 1.38, "RPBE": 1.33}, {"member": "O*, 6 in the cell, or 6.0 a nm²", "note": "Its own record lists doubts. ", "rev-vdW-DF2": 1.16, "r²SCAN+rVV10": 1.21, "optB88-vdW": 1.16, "RPBE": 1.1}], "agreement": {"margin": 0.05, "all methods but RPBE": {"on_each_member's_sign": {"agree": 4, "disagree": 0}, "on_each_pair's_order": {"agree": 4, "disagree": 0, "too_close_to_tell": 2}}, "all methods": {"on_each_member's_sign": {"agree": 4, "disagree": 0}, "on_each_pair's_order": {"agree": 4, "disagree": 0, "too_close_to_tell": 2}}, "r²SCAN+rVV10 against rev-vdW-DF2": {"on_each_member's_sign": {"agree": 4, "disagree": 0}, "on_each_pair's_order": {"agree": 4, "disagree": 0, "too_close_to_tell": 2}, "mean_difference": 0.0775, "mean_absolute_difference_as_percent_of_the_mean_size": 6.1, "mean_absolute_difference_in_changes_between_members_as_percent_of_their_mean_size": 18.6}, "optB88-vdW against rev-vdW-DF2": {"on_each_member's_sign": {"agree": 4, "disagree": 0}, "on_each_pair's_order": {"agree": 4, "disagree": 0, "too_close_to_tell": 2}, "mean_difference": -0.04, "mean_absolute_difference_as_percent_of_the_mean_size": 3.1, "mean_absolute_difference_in_changes_between_members_as_percent_of_their_mean_size": 27.5}, "RPBE against rev-vdW-DF2": {"on_each_member's_sign": {"agree": 4, "disagree": 0}, "on_each_pair's_order": {"agree": 4, "disagree": 0, "too_close_to_tell": 2}, "mean_difference": -0.13, "mean_absolute_difference_as_percent_of_the_mean_size": 10.2, "mean_absolute_difference_in_changes_between_members_as_percent_of_their_mean_size": 54.9}}}]}